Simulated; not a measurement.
{"formula": "UOs2", "space_group": "P6_3/mmc", "property": "electric field gradients and quadrupole couplings", "method": {"name": "r²SCAN", "program": "dft", "known_error": "These runs use the DFT code's usual PAW data, as the ground state did."}, "notes": ["The gradients are for atoms at rest. Vzz is the tensor's principal value of largest size. A coupling is the size of eQVzz/h, for the isotope's tabulated quadrupole moment Q (Stone, IAEA, INDC(NDS)-0833, 2021). A site's number counts its element's sites in the structure's order.", "Spin–orbit coupling is left out, which can move the gradients at and beside U and Os. In our tests it moved some heavy elements' by next to nothing, and Bi's in Bi₂Se₃ by over half.", "The gradients are those of the magnetic state, whose order, uneven filling of the orbitals or slight distortion can give a site a gradient or an asymmetry that the structure's symmetry forbids. Where it makes a site's atoms differ, the largest is given. An NQR line leaves out the hyperfine field of that order, which would split it.", "The remaining notes are on the crystal's structure and ground state.", "A partly filled 5f shell has several states in r²SCAN, and a calculation can end in one that is up to 0.1 eV per atom above the lowest, with another gap and another ranking of the magnetic orders. In our tests, r²SCAN's volumes for metals with moments on uranium ran from 4% too small to 7% too large.", "DFT can miss strong correlation in the 5f bands of uranium, so the real states at the Fermi level may be quite different.", "r²SCAN can give a metal moments that are too large, or that the real one lacks, and can choose the wrong order."], "caution": "The crystal's structure or ground state is in some doubt; see the notes after the results.", "structure": {"cell": {"a": 5.333, "c": 8.622}, "sites": [["U", "4f", "1/3", "2/3", 0.0694], ["Os", "2a", 0, 0, 0], ["Os", "6h", 0.83, 0.66, 0.25]], "relaxed_in": "r²SCAN", "starting_structure": "a calculated one from the Materials Project"}, "values": {"sites": {"U": {"Vzz_1e21_V_per_m2": null}, "Os1": {"Vzz_1e21_V_per_m2": -23.1, "asymmetry": 0.0, "Vzz_axis": "along c", "isotope": "189Os", "quadrupole_coupling_size_MHz": 480, "highest_NQR_line_MHz": 240}, "Os2": {"Vzz_1e21_V_per_m2": -19.9, "asymmetry": 0.13, "Vzz_axis": "at right angles to c", "isotope": "189Os", "quadrupole_coupling_size_MHz": 414, "highest_NQR_line_MHz": 207}}}, "ground_state": {"method": "r²SCAN", "program": "dft", "energy_above_hull_meV_per_atom": 27, "magnetic_order": "ferromagnetic"}, "notes_on_the_results": {"notes": ["In 10²¹ V/m², Vzz comes out as +6.63 (asymmetry 0.00) at U. That isn't given as a value, since the f shell may be partly filled, and this calculation can't be relied on for which of its orbitals are filled.", "By Löwdin's projections in the DFT code, Os1's d orbitals hold 6.84 electrons, and dxy + dx²−y² − (dxz + dyz)/2 − dz² is +0.14, with z along the axis of Vzz; Os2's d orbitals hold 6.85 electrons, and dxy + dx²−y² − (dxz + dyz)/2 − dz² is +0.16, with z along the axis of Vzz. These counts move charge from anions to cations, so they compare only between sites with like neighbours, and to about 0.03 electron. A positive imbalance makes Vzz more positive, but uneven p orbitals, which aren't counted, often outweigh it.", "We haven't compared a gradient at Os1 and Os2 with measurement, so the known error doesn't cover it.", "The remaining notes are on the crystal's structure and ground state.", "The ground state's moments on uranium are the spins alone, without the orbital moments that spin–orbit coupling brings. The real moments on uranium, and their order, may be quite different, and in many such metals they vanish."]}, "run_times": {"this_property": ["r²SCAN single point with electric field gradients (12 atoms, 1,152 k-points, spin-polarised): 5.6 min on 4 vCPUs (Intel Xeon).", "r²SCAN single point with electric field gradients on a coarser k-mesh as a check (12 atoms, 600 k-points, spin-polarised): 80 s on 4 vCPUs (Intel Xeon).", "r²SCAN single point (12 atoms, 600 k-points, spin-polarised): 36 s on 16 vCPUs (AMD EPYC).", "Together these used 37 vCPU-minutes."]}}